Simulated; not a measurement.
{"formula": "YCl2F", "space_group": "Immm", "property": "band gap", "method": {"name": "HSE06, without phonons or spin–orbit coupling, but for the values that name the coupling", "program": "dft"}, "notes": ["HSE06's band edges were sought on its k-mesh, at points where the ground state's bands lie at or near their edges, and where its own levels pointed to a narrower gap. So a place that symmetry doesn't fix is usually taken from those bands, and is only rough.", "Coordinates of k are in the reciprocal axes of the conventional cell."], "caution": "The crystal's structure or ground state is in some doubt; see the notes after the results.", "values": {"band_gap_eV": 5.69, "gap_type": "indirect", "valence_top_at": "near k = (0, 0.4, 0)", "conduction_bottom_at": "zone-boundary point k = (0, 0, 1)", "least_direct_gap_eV": 5.86, "least_direct_gap_at": "zone-boundary point k = (0, 0, 1)", "band_gap_with_spin_orbit_eV": 5.68}, "structure": {"cell": {"a": 3.998, "b": 4.311, "c": 11.305}, "sites": [["Y", "2a", 0, 0, 0], ["Cl", "4j", 0.5, 0, 0.1548], ["F", "2d", 0.5, 0, 0.5]], "relaxed_in": "r²SCAN+rVV10", "starting_structure": "a calculated one from the Alexandria database"}, "ground_state": {"method": "r²SCAN+rVV10", "program": "dft", "energy_above_hull_meV_per_atom": 57, "band_gap_eV": 4.77, "magnetic_order": "none"}, "notes_on_the_results": {"notes": ["The gap with spin–orbit coupling is HSE06's, less the 0.01 eV that the coupling takes from the gap in r²SCAN on this structure.", "The remaining notes are on the crystal's structure and ground state.", "Another structure of this formula, one built by analogy with a form of TbCl₂F, in space group C2/c, lies 53 meV per atom below the crystal."], "on_the_method": {"known_error": "In our tests on ten ionic halides to which it gave 4 to 6 eV, HSE06 was 1.1 to 2.6 eV narrower than the measured band gap."}}, "run_times": {"this_property": ["HSE06 single point with band energies (4 atoms, 64 k-points, bands at 10 k-points): 11 s on 16 vCPUs (Intel Xeon).", "r²SCAN single point, 2 runs (4 atoms): 6 s (120 k-points) and 10 s (400 k-points) on 4 vCPUs (Intel Xeon).", "r²SCAN single point with band energies, 2 runs (4 atoms, 120 k-points): 8 s (bands at 30 k-points) and 10 s (bands at 117 k-points) on 4 vCPUs (Intel Xeon).", "r²SCAN+SOC single point with band energies (4 atoms, 120 k-points, with a search for the band edges over many further k-points): 11 s on 16 vCPUs (Intel Xeon).", "Together these used 8.1 vCPU-minutes.", "Of these, the runs added for a study of the band edges with spin–orbit coupling (methods run: r²SCAN, r²SCAN+SOC) used 5.2 vCPU-minutes.", "A calculation may also rest on runs that weren't added for it."]}}